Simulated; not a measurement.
{"formula": "Zn2Ti3O8", "space_group": "P6_3mc", "property": "piezoelectric response", "method": {"name": "r²SCAN, from the Berry phases and stresses of strained cells, the Born charges and the vibrations at Γ, at 0 K", "program": "dft", "known_error": "In our tests of r²SCAN on three crystals like wurtzite, d₃₃ was 2 to 20% from the measured one, and a soft crystal's coefficients, or those whose electrons' and atoms' parts largely cancel, can be much further off."}, "notes": ["The remaining notes are on the crystal's structure and ground state.", "The gap in r²SCAN is typically 20 to 30% too narrow, by our tests."], "structure": {"cell": {"a": 5.916, "c": 9.337}, "sites": [["Zn", "2b", "1/3", "2/3", 0], ["Zn", "2b", "1/3", "2/3", 0.388], ["Ti", "6c", 0.1624, 0.8376, 0.6741], ["O", "2a", 0, 0, 0.0665], ["O", "2b", "1/3", "2/3", 0.7851], ["O", "6c", 0.1622, 0.8378, 0.2737], ["O", "6c", 0.4824, 0.5176, 0.5518]], "relaxed_in": "r²SCAN", "starting_structure": "a calculated one from the Materials Project"}, "values": {"largest_longitudinal_e_C_per_m2": null, "largest_longitudinal_d_pC_per_N": null, "largest_shear_d_pC_per_N": null, "size_of_hydrostatic_d_pC_per_N": null, "largest_longitudinal_g_mV_m_per_N": null, "largest_thickness_coupling_k2_percent": null, "largest_shear_thickness_coupling_k2_percent": null, "largest_clamped_film_e31f_C_per_m2": null, "largest_harvesting_figure_GPa": null, "e_C_per_m2": null, "d_pC_per_N": null}, "ground_state": {"method": "r²SCAN", "program": "dft", "energy_above_hull_meV_per_atom": 42, "magnetic_order": "none"}, "notes_on_the_results": {"notes": ["No reliable coefficients were found. A vibration at Γ is imaginary, at 65i cm⁻¹, so in r²SCAN the crystal would distort, unless zero-point motion or heat holds it. The response to a strain is given only at a minimum. That vibration's kinetic energy is 98% Ti. Moving the atoms along the vibration at 65i cm⁻¹ would lower the space group to P31c.", "The remaining notes are on the crystal's structure and ground state.", "The crystal lies 42 meV per atom above another structure of this formula, one from the Materials Project in space group P4_332."]}, "run_times": {"this_property": ["r²SCAN DFPT Γ-point phonons, permittivity and Born charges with their ground state (26 atoms, 75 k-points, further k-points of its own for the field's response): 7 s on one H100 GPU."]}}